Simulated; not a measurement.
{"formula": "CaAg2In", "space_group": "P6_3/mmc", "property": "relaxed structure and formation energy", "method": {"name": "r²SCAN", "program": "dft", "known_error": "On alloys and other crystals with few anions or none in our tests, it missed measured formation enthalpies by 0.05 eV per atom and volumes by 1.5% on average. Its competing phases and elements may have used any of our builds. Put on one zero, their energies agreed within 0.13 meV per atom in nine of ten, but about one magnetic run in fifty ended in another state."}, "notes": ["A learned potential took the relaxation's first steps, and DFT finished it. No distortion of lower symmetry was looked for, except any that an order of spins or orbitals brings, so the crystal may be unstable against one.", "The hull is built from a list of measured and predicted phases of these elements, in the same method. Most of those were relaxed by a learned potential and then loosely by DFT, which in a few left the potential's cell as it was.", "In our tests the cohesive energies of 22 transition metals missed by 0.4 eV per atom on average, and a compound carries its elements' errors in proportion.", "The states at the Fermi level are averaged over about 0.1 eV.", "The formation energy is relative to fcc Ca, fcc Ag and tetragonal In."], "values": {"formation_energy_eV_per_atom": -0.329, "energy_above_hull_meV_per_atom": 17, "cohesive_energy_eV_per_atom": 2.88, "band_gap_eV": 0.0, "states_at_fermi_level_per_eV_per_atom": 0.39, "unenhanced_sommerfeld_coefficient_mJ_per_K2_per_mol_of_atoms": 0.92, "density_g_per_cm3": 6.78, "volume_Å3_per_atom": 22.71, "magnetic_order": "none", "dimensions_of_bonding": 3, "is_polar": false, "nearest_neighbours_Å": {"Ag–In": 2.88, "Ca–Ag": 3.07}, "neighbours": {"Ca": "8 Ag (2 at 3.07 and 6 at 3.14 Å) and 6 In at 3.59 Å", "Ag": "3 In at 2.88 Å, 4 Ag (1 at 2.98 and 3 at 3.19 Å) and 4 Ca (1 at 3.07 and 3 at 3.14 Å)", "In": "6 Ag at 2.88 Å and 6 Ca at 3.59 Å"}, "lowest_mixture_of_other_formulas": [{"formula": "Ca2Ag7", "space_group": "Cmcm", "share_of_atoms": 0.562, "formation_energy_eV_per_atom": -0.218, "structure_is_from": "the Materials Project"}, {"formula": "CaIn2", "space_group": "P6_3/mmc", "share_of_atoms": 0.375, "formation_energy_eV_per_atom": -0.594, "structure_is_from": "the Materials Project"}, {"formula": "Ag", "share_of_atoms": 0.062}], "energy_above_that_mixture_meV_per_atom": 17}, "structure": {"cell": {"a": 4.795, "c": 9.124}, "sites": [["Ca", "2c", "1/3", "2/3", 0.25], ["Ag", "4f", "1/3", "2/3", 0.5868], ["In", "2a", 0, 0, 0]], "relaxed_in": "r²SCAN", "before_relaxation": {"source": "a calculated one from the Alexandria database", "space_group": "P6_3/mmc", "cell": {"a": 4.859, "c": 9.105}, "sites": [["Ca", "2c", "1/3", "2/3", 0.25], ["Ag", "4f", "1/3", "2/3", 0.5881], ["In", "2a", 0, 0, 0]]}}, "notes_on_the_results": {"notes": ["Another structure of this formula, one from the Materials Project in space group Fm-3m, lies 14 meV per atom above the crystal.", "No lower state came from starting with parallel spins."]}, "run_times": {"relaxation_and_ground_state": ["The learned potential PET-MAD, first guess at the structure, which DFT may not use (8 atoms): 17 s on 4 vCPUs (AMD EPYC).", "r²SCAN single point, 5 runs (8 atoms): from 7 s (256 k-points, light settings) to 13 s (726 k-points) on 4 vCPUs (AMD EPYC), summing to 51 s.", "r²SCAN relaxation (8 atoms, 256 k-points, 5 steps): 16 s on 4 vCPUs (AMD EPYC).", "r²SCAN single point with band energies (8 atoms, 320 k-points, bands at 128 k-points): 26 s on 4 vCPUs (AMD EPYC).", "Together these used 7.3 vCPU-minutes."]}}